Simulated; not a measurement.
{"formula": "BaBi2O6", "space_group": "P-31m", "property": "point defect", "of": {"defect": "K on Ba's site"}, "method": {"name": "HSE06 supercell at one k-point, with the atoms held where r²SCAN left them after a search in PBEsol, and corrected for its size", "program": "VASP 6.6.1, with our DFT code for the band gap and the permittivities, and pydefect 0.10.1 for the correction", "known_error": "Only two deep acceptors' levels were checked, which were 0.06 and 0.13 eV deeper than measured; it binds localised holes less deeply than our study in r²SCAN, by up to 2 eV in the widest gaps."}, "notes": ["Charges from +1 to −1 were calculated, in a supercell of 54 atoms whose images lie 9.7 Å apart. There, at one mean-value k-point, away from Γ, VASP relaxed ten defect structures with PBEsol, and then, with r²SCAN, the best at each charge that the defect held. A relaxation stops, often at its first step in the second functional, once it is predicted to gain under 4 meV more in the first or 8 meV in the second, and that gain is counted. One that runs out of steps may have up to 50 meV left. The size correction (after Kumagai and Oba) uses a static permittivity of 8.3 to 13.0 by axis.", "This K has no valence electron left to give once the defect's charge is −1, so at +1 the further holes are on the host's atoms. Only the nearest neighbours are listed, so longer bonds may be left out.", "In such a compound of Bi, HSE06's gap may be too wide as well as too narrow, and the levels' depths err with it.", "The remaining notes are on the crystal's structure and ground state.", "The gap in r²SCAN is typically 20 to 30% too narrow, by our tests."], "caution": "Some of these results are doubtful; see the notes after them.", "values": {"host_band_gap_eV": 2.82, "stable_charges": [1, -1], "transition_levels": [{"charges": "+1/-1", "above_valence_band_eV": 0.94, "below_conduction_band_eV": 1.88}]}, "structure": {"cell": {"a": 5.606, "c": 5.779}, "sites": [["Ba", "1a", 0, 0, 0], ["Bi", "2d", "1/3", "2/3", 0.5], ["O", "6k", 0.3805, 0, 0.295]], "relaxed_in": "r²SCAN", "starting_structure": "a calculated one, made by putting other elements into a structure from the Materials Project or the Crystallography Open Database and relaxing it with the learned potential PET-OMat"}, "ground_state": {"method": "r²SCAN", "program": "our DFT code", "energy_above_hull_meV_per_atom": 0, "magnetic_order": "none"}, "notes_on_the_results": {"notes": ["VASP then ran HSE06 on three of the defect's structures and on the perfect cell, with the atoms held. Those are the states that were stable in r²SCAN or might become so, and the hybrid hasn't tested any other charge. The valence-band top is the perfect cell's highest level, moved by r²SCAN's step from its k-point to the true top, and the gap of 2.8 eV is HSE06's by our DFT code. These values leave out spin–orbit coupling, which widens the ground state's gap by 0.03 eV.", "As the Fermi level rises through the gap, the defect's charge goes from +1 to −1. (+1/−1) lies 0.94 eV above the valence-band top and 1.88 eV below the conduction-band bottom. It takes more than one electron at once (negative U), and there the charge 0 lies 0.17 eV higher.", "Counting from the valence-band top, the study from r²SCAN's energies, in the same gap, has (+1/0) at 0.78 eV; (0/−1) at 0.94 eV. That study's energy at a charge of 0 isn't plain r²SCAN's, whose self-interaction tends to spread a carrier. The trapped hole's energy is taken from its orbital, as calculated in the same structure without that carrier.", "At a charge of −1, it has 6 O at 2.76 Å, where Ba had 6 O at 2.73 Å. At a charge of +1, it has 6 O at 2.66 to 2.83 Å, where Ba had 6 O at 2.73 Å, and one O atom has moved 1.7 Å off its site, and two O have formed a bond of 1.47 Å.", "At a charge of 0, HSE06 leaves a force of 1.1 eV/Å, net of any in the perfect cell, on an atom of a localised state that misses being stable by 0.17 eV, so that state might gain up to some tenths of an eV by relaxing. With self-interaction taken out, the study in r²SCAN traps a hole 0.94 eV from the valence-band top, at a charge of 0. Methods can differ by half an eV or more on such a carrier, even on one structure.", "The remaining notes are on the crystal's structure and ground state.", "Learned potentials relaxed some other structures of this formula and put them higher, and DFT didn't calculate them, so one may still be lower."]}, "run_times": {"this_property": ["Our DFT code, HSE06 single point with band energies (9 atoms, 4×4×4 k-mesh, bands at 2 k-points): 25 s on 16 vCPUs (AMD EPYC).", "Our DFT code, r²SCAN single point with band energies (9 atoms, 5×5×5 k-mesh, bands at 4 k-points): 10 s on 4 vCPUs (AMD EPYC).", "Our DFT code, r²SCAN DFPT Γ-point phonons, permittivity and Born charges with their ground state (9 atoms, 5×5×5 k-mesh, further k-points of its own for the field's response): 27 s on 16 vCPUs (AMD EPYC).", "pydefect, finite-size charge corrections, 14 runs: 2 to 3 s each on 4 vCPUs, summing to 34 s.", "Its runs, timed or not, include those on the perfect crystal, and the semilocal search for the defect's structures."]}}